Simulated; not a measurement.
{"formula": "Ba2Au3GaAl4", "space_group": "P-4m2", "property": "Mössbauer parameters", "of": {"nucleus": "197Au"}, "method": {"name": "r²SCAN", "program": "dft", "known_error": "Those of linear gold(I) were 11 to 38% too small, and those of square-planar gold(III) up to 1.9 mm/s off, most of all where the measured one is near zero."}, "notes": ["Spin–orbit coupling is left out, which can move the gradients at and beside Au. In our tests it moved some heavy elements' by next to nothing, and Bi's in Bi₂Se₃ by over half.", "The line was fitted to shifts from −1.47 to +2.45 mm/s, so one outside that range may be further off."], "caution": "Some of these results are doubtful; see the notes after them.", "structure": {"cell": {"a": 4.578, "c": 10.811}, "sites": [["Ba", "2g", 0, 0.5, 0.2477], ["Au", "1a", 0, 0, 0], ["Au", "2g", 0, 0.5, 0.6227], ["Ga", "1b", 0.5, 0.5, 0], ["Al", "1c", 0.5, 0.5, 0.5], ["Al", "1d", 0, 0, 0.5], ["Al", "2g", 0, 0.5, 0.8707]], "relaxed_in": "r²SCAN", "starting_structure": "a calculated one from the Alexandria database"}, "values": {"sites": {"Au1": {"isomer_shift_mm_per_s": null, "quadrupole_splitting_mm_per_s": -0.29, "Vzz_1e21_V_per_m2": -2.74, "asymmetry": 0, "Vzz_axis": "along c"}, "Au2": {"isomer_shift_mm_per_s": null, "quadrupole_splitting_mm_per_s": -0.16, "Vzz_1e21_V_per_m2": -1.47, "asymmetry": 0.51, "Vzz_axis": "along c (towards a neighbouring Al)"}}}, "ground_state": {"method": "r²SCAN", "program": "dft", "energy_above_hull_meV_per_atom": 33, "magnetic_order": "none"}, "notes_on_the_results": {"notes": ["The parameters are for atoms at rest. Velocities are for the γ ray of 77.3 keV. The splitting has the sign of eQVzz, for the ground level's tabulated quadrupole moment Q of +547 mb (Stone, IAEA, INDC(NDS)-0833, 2021). A site's number counts its element's sites in the structure's order.", "At Au1 the isomer shift comes out as +4.51 mm/s.", "At Au1, a coarser mesh of k-points changes the quadrupole splitting by 0.04 mm/s.", "At Au2 the isomer shift comes out as +5.29 mm/s.", "At Au2, a coarser mesh of k-points changes the quadrupole splitting by 0.02 mm/s.", "By Löwdin's projections in the DFT code, Au1's d orbitals hold 9.60 electrons, and dxy + dx²−y² − (dxz + dyz)/2 − dz² is 0.00, with z along the axis of Vzz; Au2's d orbitals hold 9.56 electrons, and dxy + dx²−y² − (dxz + dyz)/2 − dz² is −0.01, with z along the axis of Vzz. These counts move charge from anions to cations, so they compare only between sites with like neighbours, and to about 0.03 electron. A positive imbalance makes Vzz more positive, but uneven p orbitals, which aren't counted, often outweigh it.", "The isomer shift is against a source in Pt, from the density at the nucleus by a straight line that is fitted to the measured shifts of 12 sites. It misses those by nearly a fifth of their range, so the shift isn't given as a value."]}, "run_times": {"this_property": ["r²SCAN single point with electric field gradients (10 atoms, 1,690 k-points): 57 s on 4 vCPUs (Intel Xeon).", "r²SCAN single point with electric field gradients on a coarser k-mesh as a check (10 atoms, 784 k-points): 2.4 min on 4 vCPUs (Intel Xeon).", "r²SCAN single point (10 atoms, 384 k-points): 29 s on 4 vCPUs (AMD EPYC).", "Together these used 15 vCPU-minutes."]}}